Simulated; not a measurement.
{"formula": "ZrV2Ga4", "space_group": "I4/mmm", "property": "phonon-limited electrical resistivity", "method": {"name": "An attempt at harmonic phonons and their coupling to each spin's electrons by linear response in PBEsol, without spin–orbit coupling, and then at the Boltzmann equation with the spins held as they came out, whose result our own script scales to the converged plasma energies", "program": "dft"}, "notes": ["Magnons and disorder of the spins are left out. They add to the resistivity and mix the two spins' currents, the more so the nearer the ordering temperature is, which isn't calculated here.", "These numbers are for spins that are held in order, which can itself make directions differ. If the real crystal orders only below 300 K, or not at all, then at 300 K its current isn't polarised, and any disordered moments may scatter more than the phonons do.", "It's in PBEsol since the DFT code's linear response in r²SCAN doesn't take magnets."], "caution": "Some of these results are doubtful; see the notes after them.", "values": {"resistivity_300K_microohm_cm": null}, "structure": {"cell": {"a": 6.453, "c": 5.219}, "sites": [["Zr", "2a", 0, 0, 0], ["V", "4d", 0, 0.5, 0.25], ["Ga", "8h", 0.3032, 0.3032, 0]], "relaxed_in": "r²SCAN", "starting_structure": "a calculated one from the Materials Project"}, "ground_state": {"method": "r²SCAN", "program": "dft", "energy_above_hull_meV_per_atom": 0, "magnetic_order": "antiferromagnetic"}, "notes_on_the_results": {"notes": ["No value is given. PBEsol loses or turns 78% of its moments, so the response would be of another state than the ground state's. Either state may be the real one.", "Its moments change by 32% with the smearing and k-points of the linear response, so they are too fragile for it. The run's numbers follow all the same. They may be far off.", "The DFT code relaxed the crystal again in PBEsol, starting from the ground state's magnetic order, where its volume is 3.4% smaller. The moments within its atoms' spheres are 78% below the ground state's. Linear response gave its harmonic phonons and their coupling to each spin's electrons, on a mesh that stands for a supercell 13 Å wide.", "With the spins held as they came out, the Boltzmann equation gives a perfect crystal 44.4 μΩ cm from phonons at 300 K, as the inverse of its mean conductivity. It is 39.8 in the plane of a and b, and 57.7 along c. The mean free path, weighted by the current, is 12.7 nm.", "Carriers, in PBEsol: those of each spin have a plasma energy of 1.31 eV and 0.13 states per eV per atom, with λ = 0.15 and λ_tr = 0.16. λ_tr counts each collision by how much it turns the current.", "The two spins conduct alike along every direction, so the current isn't polarised.", "By Drude's formula, the resistivity is scaled from the plasma energies on the Fermi surface's mesh to the converged ones. On half as many points along each axis of that mesh, it differs by up to 5%. For a spin that carries much of the current, the density of states on the mesh for the Fermi surface is 8% above the converged one, so λ is probably about as much too high. The phonons' own mesh wasn't refined. At q = (0.5, 0, 0) and q = (0.5, 0, 0.5) in the reciprocal axes of the cell that is given, where a distortion would double the magnetic cell, the phonons are merely interpolated, so an instability there could be missed.", "The remaining notes are on the crystal's structure and ground state.", "Only some starts reach its moments, and DFT often gives such a metal moments that the real one lacks, so this one's may not be real."], "on_the_method": {"known_error": "It leaves out magnons and disorder of the spins, and in our tests it gave 0.24 to 0.79 times the measured resistivities of seven magnets that are ordered at 300 K, and Fe's current a polarisation of 21%, against 77% measured in a film (arXiv:2412.20531). Those runs had passed the checks that this one failed."}}, "run_times": {"this_property": ["PBEsol single point, 2 runs (14 atoms, spin-polarised): 16 s (48 k-points) and 52 s (432 k-points) on 4 vCPUs (AMD EPYC).", "PBEsol relaxation (14 atoms, 160 k-points, spin-polarised, 5 steps): 19 s on 16 vCPUs (AMD EPYC).", "PBEsol DFPT electron–phonon coupling with its ground state and Boltzmann resistivity (14 atoms, 216 k-points, 8-point q-mesh, 4,096-point fine k- and q-mesh, spin-polarised): 57 min on 60 vCPUs (Intel Xeon).", "Together these used 57 vCPU-hours."]}}